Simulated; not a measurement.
{"pair": "Si–Zn", "atomic_numbers": [14, 30], "series": ["Short-range repulsion between Si and another atom", "Short-range repulsion between Zn and another atom"], "about": "The energy of two neutral atoms as they're pushed together, over that of the separate atoms in the same method. It sets how an ion scatters and slows in plasma etching, sputtering and implantation. Each value is that of the lowest electronic state found with the nuclei at rest. A real collision can be too fast to stay in that state, and can eject electrons, and in a solid the neighbours change the last few eV.", "method": "All-electron calculations in PySCF, spin-unrestricted, with scalar relativity (spin-free X2C), Gaussian nuclei, density fitting and no spin–orbit coupling. The basis is Dyall's uncontracted all-electron triple-zeta one, to which we added even-tempered diffuse functions, and d and f functions in its gaps. It has no counterpoise correction. Of the functionals, r²SCAN is the main one, and only ωB97M-V has a term for dispersion.", "search": "At each distance r²SCAN searched the spins and the numbers of filled σ, π, δ and φ orbitals, in the like double-zeta basis, with real orbitals and the symmetry C2v. It moved one electron at a time, tried the neighbouring distances' configurations and orbitals, and tried opposite spins on the two atoms. The other methods ranked up to twelve of its configurations within 2 eV of its lowest, in that basis. Its own lowest few and each of theirs were then run in the triple-zeta basis, where each method gives its lowest. They all start from r²SCAN's orbitals, so they can miss a state that it puts higher or lacks, as where Hartree–Fock would part the two spins further, or slide into another of the same symmetry. No solution's stability was tested, so one may be a saddle point, and too high. For each free atom, up to eight within 2 eV were run in every method. A d-block atom was also run from every high-spin filling of its s and d orbitals, and of their hybrids. Under about 100 eV, Hartree–Fock then made a like search of its own for the pair, and gives the lower of its two results. MP2 and CCSD(T) weren't run on that search's states.", "correlated_methods": "CCSD(T) is unrestricted MP2 in the triple-zeta basis, plus the difference between CCSD(T) and MP2 in the double-zeta one, without its highest empty orbitals. For the pair it's the lowest over the configurations that are lowest in r²SCAN, ωB97M-V or MP2. A run with an amplitude over 0.6 has broken down, and isn't counted, for the pair or for an atom. CCSD(T) also needs the same Hartree–Fock determinant in both bases. So under 100 eV it isn't given where a jump in the difference between their MP2 correlation energies suggests otherwise, as at about 0.2% of points. MP2 and CCSD(T) correlate the outer 32 of the 44 electrons, and are given only at distances where a gap still lies between those and the rest. In MP2 tests of four heavy pairs that freeze shallow shells, that raised the repulsion by up to 4% at 20 to 110 eV, and by up to 16% at a few eV.", "formulas": "ZBL, Kr–C and Molière aren't calculations of this pair. They're the general screened Coulomb formulas that simulators of sputtering and implantation use, with the last two on Firsov's screening length, as in SDTrimSP's manual (Mutzke et al., report IPP 2019-02).", "numerical_checks": "A sample of 89 pairs was searched again, about twice as widely. Atoms with open d shells are the hardest to search, and there is one such atom in 39 of those pairs, and two in 14. Of the sample's 1845 distances, the second search was over 0.05 eV lower at 5 (at worst by 0.08 eV, for Mg–La at 2.2 Å, or 4% of its energy of 2.11 eV), and the first at 4 (at worst by 0.12 eV, for Br–Zr at 2 Å, or 7.1% of its energy of -1.67 eV). At 24 test geometries of 12 pairs, a much finer grid, exact integrals on the same density, and dropping fewer nearly dependent functions each moved r²SCAN's repulsion by at most 0.004 eV, and at most 0.7%.", "lab_check": "This sort of pair hasn't been checked against measurements, which we have only for pairs of noble gases. Pairs of noble gases missed our check against 26 curves of 14 pairs, which were fitted to the scattering of fast beams between 1954 and 1974, and mostly come from one review (Leonas, Sov. Phys. Usp. 15, 266 (1973)). At the middles of those curves, from 0.4 to 78 eV, r²SCAN's closest approach is off by a mean 5.4% (the mark was 5%, the signed mean is +3.7% and the worst 13%), CCSD(T)'s by 5.4% and the ZBL formula's by 9.7%. In its changes between pairs, of a mean 0.61 Å, r²SCAN is off by 21% (the mark was a third), with the right sign in 219 of the 222 over 0.1 Å.", "free_atoms_in_r²SCAN": {"Si": {"spin": 2, "highest_filled_level_eV": -4.9}, "Zn": {"spin": 0, "highest_filled_level_eV": -6.22}}, "energies_eV": [{"distance_Å": 0.2, "r²SCAN": 8018.1, "LDA": 8002.8, "PBE0": 8015.0, "ωB97M-V": 8019.0, "Hartree–Fock": 8020.4, "MP2": 8020.4, "CCSD(T)": 8019.4, "ZBL": 7926.9, "Kr–C": 8040.3, "Molière": 7776.1}, {"distance_Å": 0.25, "r²SCAN": 5037.0, "LDA": 5024.9, "PBE0": 5034.7, "ωB97M-V": 5037.9, "Hartree–Fock": 5040.5, "MP2": 5039.6, "CCSD(T)": 5038.6, "ZBL": 4935.2, "Kr–C": 5069.4, "Molière": 4985.3}, {"distance_Å": 0.3, "r²SCAN": 3292.3, "LDA": 3282.3, "PBE0": 3291.0, "ωB97M-V": 3293.5, "Hartree–Fock": 3296.9, "MP2": 3294.9, "CCSD(T)": 3294.1, "ZBL": 3248.8, "Kr–C": 3380.9, "Molière": 3410.2}, {"distance_Å": 0.35, "r²SCAN": 2224.6, "LDA": 2215.6, "PBE0": 2223.9, "ωB97M-V": 2225.8, "Hartree–Fock": 2231.3, "MP2": 2226.9, "CCSD(T)": 2226.9, "ZBL": 2228.7, "Kr–C": 2345.8, "Molière": 2442.2}, {"distance_Å": 0.4, "r²SCAN": 1545.1, "LDA": 1537.6, "PBE0": 1544.1, "ωB97M-V": 1546.0, "Hartree–Fock": 1548.6, "MP2": 1546.9, "CCSD(T)": 1546.6, "ZBL": 1578.9, "Kr–C": 1676.8, "Molière": 1808.0}, {"distance_Å": 0.45, "r²SCAN": 1107.4, "LDA": 1101.2, "PBE0": 1106.5, "ωB97M-V": 1108.2, "Hartree–Fock": 1109.7, "MP2": 1108.8, "CCSD(T)": 1108.3, "ZBL": 1148.1, "Kr–C": 1227.3, "Molière": 1371.7}, {"distance_Å": 0.5, "r²SCAN": 819.2, "LDA": 813.9, "PBE0": 818.5, "ωB97M-V": 820.0, "Hartree–Fock": 821.1, "MP2": 820.4, "CCSD(T)": 820.0, "ZBL": 852.9, "Kr–C": 916.0, "Molière": 1059.9}, {"distance_Å": 0.6, "r²SCAN": 479.1, "LDA": 475.3, "PBE0": 479.2, "ωB97M-V": 480.3, "Hartree–Fock": 481.8, "MP2": 481.0, "CCSD(T)": 480.8, "ZBL": 495.3, "Kr–C": 534.8, "Molière": 657.9}, {"distance_Å": 0.7, "r²SCAN": 278.1, "LDA": 274.7, "PBE0": 278.3, "ωB97M-V": 278.8, "Hartree–Fock": 280.7, "MP2": 278.9, "CCSD(T)": 278.9, "ZBL": 302.9, "Kr–C": 328.1, "Molière": 423.2}, {"distance_Å": 0.8, "r²SCAN": 161.1, "LDA": 159.1, "PBE0": 161.5, "ωB97M-V": 162.0, "Hartree–Fock": 162.8, "MP2": 161.6, "CCSD(T)": 161.8, "ZBL": 192.5, "Kr–C": 209.1, "Molière": 278.8}, {"distance_Å": 0.9, "r²SCAN": 96.94, "LDA": 95.54, "PBE0": 97.47, "ωB97M-V": 97.81, "Hartree–Fock": 98.37, "MP2": 97.42, "CCSD(T)": 97.55, "ZBL": 126.0, "Kr–C": 137.3, "Molière": 186.8}, {"distance_Å": 1.0, "r²SCAN": 60.95, "LDA": 59.8, "PBE0": 61.5, "ωB97M-V": 61.76, "Hartree–Fock": 62.37, "MP2": 61.41, "CCSD(T)": 61.57, "ZBL": 84.49, "Kr–C": 92.3, "Molière": 126.8}, {"distance_Å": 1.1, "r²SCAN": 39.54, "LDA": 38.48, "PBE0": 40.07, "ωB97M-V": 40.28, "Hartree–Fock": 41.32, "MP2": 39.89, "CCSD(T)": 40.13, "ZBL": 57.79, "Kr–C": 63.19, "Molière": 86.97}, {"distance_Å": 1.2, "r²SCAN": 26.09, "LDA": 25.15, "PBE0": 26.61, "ωB97M-V": 26.79, "Hartree–Fock": 28.16, "MP2": 26.41, "CCSD(T)": 26.72, "ZBL": 40.22, "Kr–C": 43.89, "Molière": 60.16}, {"distance_Å": 1.3, "r²SCAN": 17.23, "LDA": 16.39, "PBE0": 17.75, "ωB97M-V": 17.91, "Hartree–Fock": 19.44, "MP2": 17.54, "CCSD(T)": 17.9, "ZBL": 28.42, "Kr–C": 30.84, "Molière": 41.9}, {"distance_Å": 1.4, "r²SCAN": 11.21, "LDA": 10.44, "PBE0": 11.69, "ωB97M-V": 11.86, "Hartree–Fock": 13.46, "MP2": 11.46, "CCSD(T)": 11.87, "ZBL": 20.37, "Kr–C": 21.87, "Molière": 29.36}, {"distance_Å": 1.5, "r²SCAN": 7.045, "LDA": 6.346, "PBE0": 7.495, "ωB97M-V": 7.67, "Hartree–Fock": 9.247, "MP2": 7.289, "CCSD(T)": 7.697, "ZBL": 14.79, "Kr–C": 15.63, "Molière": 20.68}, {"distance_Å": 1.6, "r²SCAN": 4.162, "LDA": 3.535, "PBE0": 4.575, "ωB97M-V": 4.764, "Hartree–Fock": 6.246, "MP2": 4.412, "CCSD(T)": 4.793, "ZBL": 10.87, "Kr–C": 11.24, "Molière": 14.63}, {"distance_Å": 1.8, "r²SCAN": 0.856, "LDA": 0.363, "PBE0": 1.191, "ωB97M-V": 1.412, "Hartree–Fock": 2.587, "MP2": 1.138, "CCSD(T)": 1.422, "ZBL": 6.065, "Kr–C": 5.894, "Molière": 7.406}, {"distance_Å": 2.0, "r²SCAN": -0.557, "LDA": -0.95, "PBE0": -0.299, "ωB97M-V": -0.052, "Hartree–Fock": 0.795, "MP2": -0.24, "CCSD(T)": -0.066, "ZBL": 3.514, "Kr–C": 3.139, "Molière": 3.796}, {"distance_Å": 2.2, "r²SCAN": -1.032, "LDA": -1.358, "PBE0": -0.844, "ωB97M-V": -0.591, "Hartree–Fock": 0.002, "MP2": -0.683, "CCSD(T)": -0.612, "ZBL": 2.102, "Kr–C": 1.691, "Molière": 1.965}], "closest_approach": {"about": "The turning point of a head-on collision with that energy in the centre-of-mass frame, by interpolating each method's energies.", "values": [{"energy_eV": 1, "distance_Å": {"r²SCAN": 1.786, "LDA": 1.743, "PBE0": 1.818, "ωB97M-V": 1.841, "Hartree–Fock": 1.971, "MP2": 1.814, "CCSD(T)": 1.841, "ZBL": 2.508, "Kr–C": 2.372, "Molière": 2.408}, "formulas'_errors_in_%_of_r²SCAN's_distance": {"ZBL": 40.4, "Kr–C": 32.8, "Molière": 34.8}, "of_the_methods_but_Hartree–Fock": {"spread_in_%_of_r²SCAN's_distance": 5.5, "against_ZBL": "all stop the atoms closer together"}}, {"energy_eV": 3, "distance_Å": {"r²SCAN": 1.653, "LDA": 1.624, "PBE0": 1.674, "ωB97M-V": 1.685, "Hartree–Fock": 1.77, "MP2": 1.667, "CCSD(T)": 1.687, "ZBL": 2.06, "Kr–C": 2.015, "Molière": 2.071}, "formulas'_errors_in_%_of_r²SCAN's_distance": {"ZBL": 24.6, "Kr–C": 21.8, "Molière": 25.3}, "of_the_methods_but_Hartree–Fock": {"spread_in_%_of_r²SCAN's_distance": 3.8, "against_ZBL": "all stop the atoms closer together"}}, {"energy_eV": 10, "distance_Å": {"r²SCAN": 1.425, "LDA": 1.409, "PBE0": 1.436, "ωB97M-V": 1.44, "Hartree–Fock": 1.479, "MP2": 1.431, "CCSD(T)": 1.44, "ZBL": 1.628, "Kr–C": 1.636, "Molière": 1.711}, "formulas'_errors_in_%_of_r²SCAN's_distance": {"ZBL": 14.2, "Kr–C": 14.7, "Molière": 20.1}, "of_the_methods_but_Hartree–Fock": {"spread_in_%_of_r²SCAN's_distance": 2.2, "against_ZBL": "all stop the atoms closer together"}}, {"energy_eV": 30, "distance_Å": {"r²SCAN": 1.166, "LDA": 1.158, "PBE0": 1.17, "ωB97M-V": 1.172, "Hartree–Fock": 1.183, "MP2": 1.169, "CCSD(T)": 1.171, "ZBL": 1.284, "Kr–C": 1.308, "Molière": 1.394}, "formulas'_errors_in_%_of_r²SCAN's_distance": {"ZBL": 10.1, "Kr–C": 12.2, "Molière": 19.5}, "of_the_methods_but_Hartree–Fock": {"spread_in_%_of_r²SCAN's_distance": 1.2, "against_ZBL": "all stop the atoms closer together"}}, {"energy_eV": 100, "distance_Å": {"r²SCAN": 0.894, "LDA": 0.891, "PBE0": 0.895, "ωB97M-V": 0.895, "Hartree–Fock": 0.897, "MP2": 0.895, "CCSD(T)": 0.895, "ZBL": 0.957, "Kr–C": 0.979, "Molière": 1.063}, "formulas'_errors_in_%_of_r²SCAN's_distance": {"ZBL": 7.1, "Kr–C": 9.6, "Molière": 18.9}, "of_the_methods_but_Hartree–Fock": {"spread_in_%_of_r²SCAN's_distance": 0.5, "against_ZBL": "all stop the atoms closer together"}}, {"energy_eV": 300, "distance_Å": {"r²SCAN": 0.686, "LDA": 0.684, "PBE0": 0.686, "ωB97M-V": 0.687, "Hartree–Fock": 0.688, "MP2": 0.687, "CCSD(T)": 0.687, "ZBL": 0.702, "Kr–C": 0.719, "Molière": 0.782}, "formulas'_errors_in_%_of_r²SCAN's_distance": {"ZBL": 2.3, "Kr–C": 4.8, "Molière": 14.0}, "of_the_methods_but_Hartree–Fock": {"spread_in_%_of_r²SCAN's_distance": 0.4, "against_ZBL": "all stop the atoms closer together"}}, {"energy_eV": 1000, "distance_Å": {"r²SCAN": 0.4664, "LDA": 0.4655, "PBE0": 0.4663, "ωB97M-V": 0.4665, "Hartree–Fock": 0.4668, "MP2": 0.4666, "CCSD(T)": 0.4666, "ZBL": 0.4728, "Kr–C": 0.4847, "Molière": 0.512}, "formulas'_errors_in_%_of_r²SCAN's_distance": {"ZBL": 1.4, "Kr–C": 3.9, "Molière": 9.7}, "of_the_methods_but_Hartree–Fock": {"spread_in_%_of_r²SCAN's_distance": 0.3, "against_ZBL": "all stop the atoms closer together"}}, {"energy_eV": 3000, "distance_Å": {"r²SCAN": 0.3115, "LDA": 0.3111, "PBE0": 0.3115, "ωB97M-V": 0.3116, "Hartree–Fock": 0.3118, "MP2": 0.3116, "CCSD(T)": 0.3116, "ZBL": 0.3102, "Kr–C": 0.3158, "Molière": 0.3185}, "formulas'_errors_in_%_of_r²SCAN's_distance": {"ZBL": -0.4, "Kr–C": 1.4, "Molière": 2.2}, "of_the_methods_but_Hartree–Fock": {"spread_in_%_of_r²SCAN's_distance": 0.2, "against_ZBL": "all stop the atoms farther apart"}}]}, "momentum_transfer_cross_section": {"about": "The classical scattering integral of 1 − cos θ over the impact area, at that energy in the centre-of-mass frame, by our own quadrature. A calculated curve counts only where it's positive, so the pair's attraction is left out. The nuclear stopping is the energy that the moving atom loses to one at rest, integrated over the impact area, and so is that area times half its loss in a head-on collision. It's for the elements' mean masses, and leaves out electronic stopping.", "values": [{"energy_eV": 100, "area_Å²": {"r²SCAN": 2.98, "LDA": 2.96, "PBE0": 2.99, "ωB97M-V": 2.99, "Hartree–Fock": 3.0, "MP2": 2.99, "CCSD(T)": 2.99, "ZBL": 3.46, "Kr–C": 3.63, "Molière": 4.22}, "formulas'_errors_in_%_of_r²SCAN's_area": {"ZBL": 16.2, "Kr–C": 21.8, "Molière": 41.8}, "nuclear_stopping": {"Si on Zn": {"energy_in_the_laboratory_eV": 143, "eV_Å²": {"r²SCAN": 179.0, "ZBL": 208.0}}, "Zn on Si": {"energy_in_the_laboratory_eV": 333, "eV_Å²": {"r²SCAN": 417.0, "ZBL": 484.0}}}}, {"energy_eV": 300, "area_Å²": {"r²SCAN": 1.78, "LDA": 1.77, "PBE0": 1.78, "ωB97M-V": 1.78, "Hartree–Fock": 1.78, "MP2": 1.78, "CCSD(T)": 1.78, "ZBL": 1.93, "Kr–C": 2.03, "Molière": 2.41}, "formulas'_errors_in_%_of_r²SCAN's_area": {"ZBL": 8.7, "Kr–C": 14.2, "Molière": 35.5}, "nuclear_stopping": {"Si on Zn": {"energy_in_the_laboratory_eV": 429, "eV_Å²": {"r²SCAN": 320.0, "ZBL": 348.0}}, "Zn on Si": {"energy_in_the_laboratory_eV": 998, "eV_Å²": {"r²SCAN": 746.0, "ZBL": 811.0}}}}, {"energy_eV": 1000, "area_Å²": {"r²SCAN": 0.899, "LDA": 0.895, "PBE0": 0.898, "ωB97M-V": 0.899, "Hartree–Fock": 0.9, "MP2": 0.9, "CCSD(T)": 0.9, "ZBL": 0.92, "Kr–C": 0.968, "Molière": 1.12}, "formulas'_errors_in_%_of_r²SCAN's_area": {"ZBL": 2.4, "Kr–C": 7.7, "Molière": 24.2}, "nuclear_stopping": {"Si on Zn": {"energy_in_the_laboratory_eV": 1430, "eV_Å²": {"r²SCAN": 540.0, "ZBL": 553.0}}, "Zn on Si": {"energy_in_the_laboratory_eV": 3328, "eV_Å²": {"r²SCAN": 1260.0, "ZBL": 1290.0}}}}, {"energy_eV": 3000, "area_Å²": {"r²SCAN": 0.417, "LDA": 0.416, "PBE0": 0.417, "ωB97M-V": 0.417, "Hartree–Fock": 0.418, "MP2": 0.417, "CCSD(T)": 0.417, "ZBL": 0.42, "Kr–C": 0.439, "Molière": 0.469}, "formulas'_errors_in_%_of_r²SCAN's_area": {"ZBL": 0.6, "Kr–C": 5.2, "Molière": 12.4}, "nuclear_stopping": {"Si on Zn": {"energy_in_the_laboratory_eV": 4289, "eV_Å²": {"r²SCAN": 752.0, "ZBL": 757.0}}, "Zn on Si": {"energy_in_the_laboratory_eV": 9984, "eV_Å²": {"r²SCAN": 1750.0, "ZBL": 1760.0}}}}]}, "electronic_states": {"about": "In r²SCAN. The screening is the energy as a share of the bare nuclei's repulsion. The spin is the excess of electrons with one spin over those with the other, or 2S. Where S² is well over S(S + 1), the determinant mixes several spin states, and its spin needn't be the true ground state's. Other methods' spins are given where their lowest configuration's differs. A dipole is positive if the second atom's end is. The next configuration's energy is over the lowest's, and is given only where one that was run lies within 1 eV. It has to differ in its numbers of σ, π, δ or φ electrons, or of doubly filled orbitals.", "values": [{"distance_Å": 0.2, "screening": 0.265, "electrons": "20 σ, 20 π, 4 δ", "spin": 0, "S²": 0.81, "highest_filled_level_eV": -3.31, "dipole_D": 0.52, "spin_in_other_methods": {"Hartree–Fock": 2}, "next_configuration_eV": 0.38, "starts_tried": 11}, {"distance_Å": 0.25, "screening": 0.208, "electrons": "20 σ, 20 π, 4 δ", "spin": 0, "S²": 0.0, "highest_filled_level_eV": -4.45, "dipole_D": -5.45, "starts_tried": 7}, {"distance_Å": 0.3, "screening": 0.163, "electrons": "20 σ, 20 π, 4 δ", "spin": 0, "S²": 0.0, "highest_filled_level_eV": -4.36, "dipole_D": -4.01, "starts_tried": 10}, {"distance_Å": 0.35, "screening": 0.129, "electrons": "20 σ, 20 π, 4 δ", "spin": 0, "S²": 0.0, "highest_filled_level_eV": -4.27, "dipole_D": -0.26, "starts_tried": 10}, {"distance_Å": 0.4, "screening": 0.102, "electrons": "20 σ, 20 π, 4 δ", "spin": 0, "S²": 0.0, "highest_filled_level_eV": -6.86, "dipole_D": 0.9, "starts_tried": 5}, {"distance_Å": 0.45, "screening": 0.0824, "electrons": "20 σ, 20 π, 4 δ", "spin": 0, "S²": 0.0, "highest_filled_level_eV": -6.68, "dipole_D": 1.23, "starts_tried": 5}, {"distance_Å": 0.5, "screening": 0.0677, "electrons": "20 σ, 20 π, 4 δ", "spin": 0, "S²": 0.0, "highest_filled_level_eV": -6.64, "dipole_D": 1.55, "starts_tried": 6}, {"distance_Å": 0.6, "screening": 0.0475, "electrons": "20 σ, 20 π, 4 δ", "spin": 0, "S²": 0.84, "highest_filled_level_eV": -6.62, "dipole_D": 1.21, "starts_tried": 9}, {"distance_Å": 0.7, "screening": 0.0322, "electrons": "20 σ, 20 π, 4 δ", "spin": 0, "S²": 0.26, "highest_filled_level_eV": -6.66, "dipole_D": 1.6, "spin_in_other_methods": {"Hartree–Fock": 2, "MP2": 2}, "next_configuration_eV": 0.02, "starts_tried": 11}, {"distance_Å": 0.8, "screening": 0.0213, "electrons": "21 σ, 19 π, 4 δ", "spin": 2, "S²": 2.01, "highest_filled_level_eV": -6.07, "dipole_D": 0.5, "next_configuration_eV": 0.64, "starts_tried": 11}, {"distance_Å": 0.9, "screening": 0.0144, "electrons": "21 σ, 19 π, 4 δ", "spin": 2, "S²": 2.01, "highest_filled_level_eV": -5.63, "dipole_D": 0.36, "next_configuration_eV": 0.5, "starts_tried": 11}, {"distance_Å": 1.0, "screening": 0.0101, "electrons": "21 σ, 19 π, 4 δ", "spin": 2, "S²": 2.01, "highest_filled_level_eV": -5.33, "dipole_D": 0.36, "next_configuration_eV": 0.09, "starts_tried": 11}, {"distance_Å": 1.1, "screening": 0.00719, "electrons": "22 σ, 18 π, 4 δ", "spin": 2, "S²": 2.01, "highest_filled_level_eV": -5.61, "dipole_D": 0.03, "next_configuration_eV": 0.26, "starts_tried": 10}, {"distance_Å": 1.2, "screening": 0.00518, "electrons": "22 σ, 18 π, 4 δ", "spin": 2, "S²": 2.01, "highest_filled_level_eV": -5.71, "dipole_D": 0.3, "next_configuration_eV": 0.57, "starts_tried": 11}, {"distance_Å": 1.3, "screening": 0.0037, "electrons": "22 σ, 18 π, 4 δ", "spin": 2, "S²": 2.01, "highest_filled_level_eV": -5.8, "dipole_D": 0.58, "next_configuration_eV": 0.87, "starts_tried": 11}, {"distance_Å": 1.4, "screening": 0.00259, "electrons": "22 σ, 18 π, 4 δ", "spin": 2, "S²": 2.01, "highest_filled_level_eV": -5.89, "dipole_D": 0.85, "starts_tried": 13}, {"distance_Å": 1.5, "screening": 0.00175, "electrons": "22 σ, 18 π, 4 δ", "spin": 2, "S²": 2.01, "highest_filled_level_eV": -5.8, "dipole_D": 1.11, "starts_tried": 14}, {"distance_Å": 1.6, "screening": 0.0011, "electrons": "22 σ, 18 π, 4 δ", "spin": 2, "S²": 2.01, "highest_filled_level_eV": -5.62, "dipole_D": 1.34, "starts_tried": 14}, {"distance_Å": 1.8, "screening": 0.000255, "electrons": "22 σ, 18 π, 4 δ", "spin": 2, "S²": 2.01, "highest_filled_level_eV": -5.33, "dipole_D": 1.7, "starts_tried": 15}, {"distance_Å": 2.0, "screening": -0.000184, "electrons": "22 σ, 18 π, 4 δ", "spin": 2, "S²": 2.01, "highest_filled_level_eV": -5.1, "dipole_D": 1.91, "starts_tried": 15}, {"distance_Å": 2.2, "screening": -0.000375, "electrons": "22 σ, 18 π, 4 δ", "spin": 2, "S²": 2.02, "highest_filled_level_eV": -4.92, "dipole_D": 2.04, "starts_tried": 16}]}, "convergence_with_the_basis": [{"distance_Å": 0.3, "r²SCAN_eV": {"double_zeta": 3340.3, "triple_zeta": 3292.3, "quadruple_zeta": 3289.5}, "triple_over_quadruple_in_%": 0.1}, {"distance_Å": 0.7, "r²SCAN_eV": {"double_zeta": 280.5, "triple_zeta": 278.1, "quadruple_zeta": 277.9}, "triple_over_quadruple_in_%": 0.0}, {"distance_Å": 1.2, "r²SCAN_eV": {"double_zeta": 26.5, "triple_zeta": 26.09, "quadruple_zeta": 26.05}, "triple_over_quadruple_in_%": 0.1}, {"distance_Å": 1.6, "r²SCAN_eV": {"double_zeta": 4.346, "triple_zeta": 4.162, "quadruple_zeta": 4.146}, "triple_over_quadruple_in_%": 0.4}], "against_VASP": {"about": "How close VASP's PAW files can come. These are other runs than those above: r²SCAN without spin and with Fermi smearing of 0.3 eV, for the pair and its atoms, so that both codes treat spin and occupations alike. The values are free energies. VASP had its PBE-made files, a cubic box of 11 Å and the stated cutoff. Its error is against PySCF with all electrons, and includes those of its frozen cores, its overlapping spheres, its cutoff and its box, and that of PySCF's basis. The box's reached 3.5% in tests with Cs, at 3 eV. VASP's error is given as a percentage only where the all-electron repulsion is over 3 eV. A null is a run that didn't converge or finish, as VASP's may not where its spheres overlap far.", "values": [{"distance_Å": 0.8, "all_electrons_eV": 160.9, "VASP_eV": {"Si and Zn at 400 eV": 79.75, "Si_sv_GW and Zn_sv_GW at 900 eV": 260.9}, "error_in_%": {"Si and Zn at 400 eV": -50.4, "Si_sv_GW and Zn_sv_GW at 900 eV": 62.2}}, {"distance_Å": 0.9, "all_electrons_eV": 96.78, "VASP_eV": {"Si and Zn at 400 eV": 57.63, "Si_sv_GW and Zn_sv_GW at 900 eV": 142.6}, "error_in_%": {"Si and Zn at 400 eV": -40.4, "Si_sv_GW and Zn_sv_GW at 900 eV": 47.4}}, {"distance_Å": 1.0, "all_electrons_eV": 60.71, "VASP_eV": {"Si and Zn at 400 eV": 43.67, "Si_sv_GW and Zn_sv_GW at 900 eV": 79.78}, "error_in_%": {"Si and Zn at 400 eV": -28.1, "Si_sv_GW and Zn_sv_GW at 900 eV": 31.4}}, {"distance_Å": 1.1, "all_electrons_eV": 39.38, "VASP_eV": {"Si and Zn at 400 eV": 33.33, "Si_sv_GW and Zn_sv_GW at 900 eV": 46.38}, "error_in_%": {"Si and Zn at 400 eV": -15.4, "Si_sv_GW and Zn_sv_GW at 900 eV": 17.8}}, {"distance_Å": 1.2, "all_electrons_eV": 26.02, "VASP_eV": {"Si and Zn at 400 eV": 24.73, "Si_sv_GW and Zn_sv_GW at 900 eV": 28.23}, "error_in_%": {"Si and Zn at 400 eV": -5.0, "Si_sv_GW and Zn_sv_GW at 900 eV": 8.5}}, {"distance_Å": 1.3, "all_electrons_eV": 17.21, "VASP_eV": {"Si and Zn at 400 eV": 17.5, "Si_sv_GW and Zn_sv_GW at 900 eV": 17.86}, "error_in_%": {"Si and Zn at 400 eV": 1.7, "Si_sv_GW and Zn_sv_GW at 900 eV": 3.7}}, {"distance_Å": 1.4, "all_electrons_eV": 11.21, "VASP_eV": {"Si and Zn at 400 eV": 11.72, "Si_sv_GW and Zn_sv_GW at 900 eV": 11.42}, "error_in_%": {"Si and Zn at 400 eV": 4.6, "Si_sv_GW and Zn_sv_GW at 900 eV": 1.8}}, {"distance_Å": 1.5, "all_electrons_eV": 7.061, "VASP_eV": {"Si and Zn at 400 eV": 7.407, "Si_sv_GW and Zn_sv_GW at 900 eV": 7.138}, "error_in_%": {"Si and Zn at 400 eV": 4.9, "Si_sv_GW and Zn_sv_GW at 900 eV": 1.1}}, {"distance_Å": 1.6, "all_electrons_eV": 4.189, "VASP_eV": {"Si and Zn at 400 eV": 4.355, "Si_sv_GW and Zn_sv_GW at 900 eV": 4.213}, "error_in_%": {"Si and Zn at 400 eV": 4.0, "Si_sv_GW and Zn_sv_GW at 900 eV": 0.6}}, {"distance_Å": 1.8, "all_electrons_eV": 0.898, "VASP_eV": {"Si and Zn at 400 eV": 0.919, "Si_sv_GW and Zn_sv_GW at 900 eV": 0.895}}, {"distance_Å": 2.0, "all_electrons_eV": -0.509, "VASP_eV": {"Si and Zn at 400 eV": -0.514, "Si_sv_GW and Zn_sv_GW at 900 eV": -0.516}}]}, "run_times": ["a free atom's levels in PySCF, in r²SCAN and then Hartree–Fock, to choose its frozen core, 2 runs (1 atoms): 2 to 3 s each on 16 vCPUs (AMD EPYC).", "all-electron runs of a free atom in PySCF: a search of its configurations in r²SCAN, and then LDA, PBE0, ωB97M-V, Hartree–Fock, MP2 and CCSD(T), 2 runs (1 atoms): 12 to 18 s each on 16 vCPUs (AMD EPYC).", "all-electron runs of the pair at each distance in PySCF: a search of its configurations in r²SCAN, and then LDA, PBE0, ωB97M-V, Hartree–Fock, MP2 and CCSD(T) (2 atoms): 1,978 s on 16 vCPUs (AMD EPYC).", "a search of the pair's configurations, in all-electron Hartree–Fock in PySCF (2 atoms): 326 s on 16 vCPUs (AMD EPYC).", "all-electron r²SCAN single points without spin in PySCF, of the pair and its atoms (2 atoms): 45 s on 16 vCPUs (AMD EPYC)."]}